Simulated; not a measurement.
{"formula": "Er2HfS5", "space_group": "Pnma", "property": "point defect", "of": {"defect": "Nb on Hf's site"}, "method": {"name": "DD-RSH-CAM supercell at one k-point, with the atoms held where r²SCAN left them after a search in PBEsol, and corrected for its size", "program": "VASP 6.6.1, with our DFT code for the band gap and the permittivities, and pydefect 0.10.1 for the correction", "known_error": "Seventeen donors' levels were 0.19 eV from measured ones on average, but the six deeper than 0.1 eV were 0.4 off and the worst 1.7."}, "notes": ["Charges from +1 to −1 were calculated, in a supercell of 64 atoms whose images lie 10.5 Å apart. There, at one mean-value k-point, away from Γ, VASP relaxed eleven defect structures with PBEsol, and then, with r²SCAN, the best at each charge that the defect held. A relaxation stops, often at its first step in the second functional, once it is predicted to gain under 4 meV more in the first or 8 meV in the second, and that gain is counted. One that runs out of steps may have up to 50 meV left. The size correction (after Kumagai and Oba) uses a static permittivity of 16.8 to 19.1 by axis.", "Where Nb has a partly filled d or f shell, its levels are less sure, since its structures and spins come from semilocal functionals, and a hybrid too can misplace such a shell.", "Each charge's spin was chosen at a k-point that splits degenerate levels, and in PBEsol unless another came close there, so a higher one may be the true one. Only the nearest neighbours are listed, so longer bonds may be left out.", "The remaining notes are on the crystal's structure and ground state.", "Er is calculated as trivalent, with its 4f electrons held in the core, so their moment and levels are left out. Its PAW file is pslibrary's, regenerated with an added f projector that was set by agreement with VASP.", "The gap in r²SCAN is typically 20 to 30% too narrow, by our tests.", "The ground state's values with spin–orbit coupling are our DFT code's without it, plus the changes that VASP finds in r²SCAN, since our DFT code can't add it with our PAW files that hold 4f electrons in the core."], "structure": {"cell": {"a": 11.498, "b": 7.657, "c": 7.207}, "sites": [["Er", "8d", 0.1793, 0.003, 0.0191], ["Hf", "4c", 0.4951, 0.25, 0.0757], ["S", "4c", 0.2078, 0.25, 0.3081], ["S", "4c", 0.3193, 0.25, 0.8299], ["S", "4c", 0.497, 0.25, 0.4485], ["S", "8d", 0.0956, 0.036, 0.6598]], "relaxed_in": "r²SCAN", "starting_structure": "a calculated one from the Materials Project"}, "values": {"host_band_gap_eV": 2.17, "stable_charges": [1, 0, -1], "transition_levels": [{"charges": "+1/0", "above_valence_band_eV": 1.18, "below_conduction_band_eV": 0.99}, {"charges": "0/-1", "above_valence_band_eV": 1.73, "below_conduction_band_eV": 0.44}]}, "ground_state": {"method": "r²SCAN", "program": "our DFT code", "energy_above_hull_meV_per_atom": 25, "magnetic_order_without_4f_moments": "none"}, "notes_on_the_results": {"notes": ["VASP then ran DD-RSH-CAM on four of the defect's structures and on the perfect cell, with the atoms held. Those are the states that were stable in r²SCAN or might become so, with any other spin that lay lowest in PBEsol but that neither of the two could hold, and the hybrid hasn't tested any other charge. The valence-band top is the perfect cell's highest level, moved by r²SCAN's step from its k-point to the true top, and the gap of 2.2 eV is DD-RSH-CAM's by our DFT code. These values leave out spin–orbit coupling, which narrows the ground state's gap by 0.05 eV. The 4f electrons of Er are held in the core, so any band edge, level or trapping that they would bring is left out. DD-RSH-CAM's share of exact exchange falls from 100% at short range to 12% at long range, which is the inverse of the crystal's electronic permittivity, and is half way between at 0.4 Å. Where a band edge is made of d levels whose shell isn't full, DD-RSH-CAM's gap can be far too wide: by 1 to 3 eV in the monoxides from MnO to NiO (Liu et al., 2020, J. Phys.: Condens. Matter 32, 015502). In our tests it is 0.7 eV too wide in TiO₂, whose shell is empty, and in LiCoO₂, whose cobalt has no moment, it is 6.5 eV where HSE06 gives 4.2.", "As the Fermi level rises through the gap, the defect's charge goes from +1 to 0, then −1. (+1/0) lies 1.18 eV above the valence-band top and 0.99 eV below the conduction-band bottom. (0/−1) lies 1.73 eV above the valence-band top and 0.44 eV below the conduction-band bottom.", "Counting from the valence-band top, the study from r²SCAN's energies, in HSE06's gap of 2.1 eV, has (+1/0) at 1.29 eV; (0/−1) unsettled at 1.80 eV. That puts (+1/0) 0.79 eV below HSE06's conduction-band bottom. That study's energy at a charge of 0 isn't plain r²SCAN's, whose self-interaction tends to spread a carrier. The trapped electron's energy is taken from its orbital, as calculated in the same structure without that carrier.", "At a charge of +1, it has 7 S at 2.42 to 2.66 Å, where Hf had 7 S at 2.50 to 2.69 Å. At a charge of 0, with one unpaired electron and 85% of the atoms' spin on one Nb, it has 7 S at 2.48 to 2.76 Å, where Hf had 7 S at 2.50 to 2.69 Å. At a charge of −1, with two unpaired electrons and 86% of the atoms' spin on one Nb, it has 7 S at 2.53 to 2.75 Å, where Hf had 7 S at 2.50 to 2.69 Å.", "With self-interaction taken out, the study in r²SCAN traps an electron 0.79 eV from the conduction-band bottom, at a charge of 0. Methods can differ by half an eV or more on such a carrier, even on one structure."]}, "run_times": {"this_property": ["Our DFT code, r²SCAN DFPT permittivity and Born charges with their ground state (32 atoms, 24 k-points, 144-point k-mesh for the field's response in a reduced basis): 6.5 min on 16 vCPUs (AMD EPYC).", "Our DFT code, RPA@r²SCAN dielectric matrix at one q-point with its ground state (32 atoms, 2 k-points, 2,647 empty bands, 100 eV screening cutoff): 6.9 min on 16 vCPUs (Intel Xeon).", "Our DFT code, DD-RSH-CAM single point (32 atoms, 18 k-points): 3.4 min on 32 vCPUs (Intel Xeon).", "Our DFT code, r²SCAN single point (32 atoms, 18 k-points): 33 s on 4 vCPUs (Intel Xeon).", "Our DFT code, HSE06 single point (32 atoms, 18 k-points): 3.0 min on 32 vCPUs (Intel Xeon).", "Our DFT code, r²SCAN single point with band energies (32 atoms, 32 k-points, bands at 4 k-points): 16 s on 16 vCPUs (AMD EPYC).", "Our DFT code, r²SCAN DFPT Γ-point phonons, permittivity and Born charges with their ground state (32 atoms, 24 k-points, 144-point k-mesh for the field's response in a reduced basis): 31 min on 16 vCPUs (AMD EPYC).", "pydefect, finite-size charge corrections, 19 runs: 2 to 4 s each on 4 vCPUs (AMD EPYC), summing to 56 s.", "Its runs, timed or not, include those on the perfect crystal, and the semilocal search for the defect's structures."]}}